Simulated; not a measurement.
{"step": "CHC* → CH* + C*", "face": "NbSi₂(10-12)", "about": "Part of a network of reactions for the thermal atomic layer deposition of NbSi2 on itself. The slab was cut from the crystal at rev-vdW-DF2's lattice (a = 4.810, c = 6.607 Å), and is 7.6 Å thick, with its lowest 52% of atoms held and Si outermost. In rev-vdW-DF2 it had the lowest surface energy, by only 1 to 3%, of 24 endings of 6 low-index faces that aren't polar, each in its smallest cell, at chemical potentials midway between those of the film's equilibria with its two neighbouring solids. In rev-vdW-DF2's tests of this slab with Cl, CO and an adatom, a finer k-mesh than the energies' moved an energy of adsorption by up to 0.006 eV (0.5%), a wider cell (where the site was the same) by 0.01 eV (1.0%), and more held layers by 0.03 eV (2.5%), where the percentages are of those energies' mean size.", "method": "Plane-wave PAW DFT in our DFT code. rev-vdW-DF2 made the structures and vibrations, from starts that learned potentials proposed, and r²SCAN+rVV10, optB88-vdW and RPBE are single points on those structures. optB88-vdW is close kin to rev-vdW-DF2, so their agreement shows little, and RPBE has no dispersion, so it binds large fragments too weakly. A star marks what is adsorbed. Each fragment is alone in its cell on a clean face, where a film that grows is crowded and rough. Energies are electronic, with no zero-point energy unless they say so. The slab is Nb27Si60, with its lowest 45 atoms held, in a cell of 1.53 nm² by 22.5 Å, with a dipole correction. Its k-mesh is 2×2 shifted for structures and 3×3 shifted for energies, which are extrapolated from a Gaussian smearing of 0.2 eV. Each energy had a search for lower electronic states. rev-vdW-DF2's also tested for a magnet, and the other methods have spin only where it found one. Wavenumbers are with the slab held still, so by the reduced mass the stretch of a bond to one of its atoms is too low, by up to about half where that atom is much the lighter. Reactants and products are each at their lowest found, and apart, from runs that aren't among those timed here. Atoms count as bonded within 1.22 times the sum of their covalent radii plus 0.1 Å, and hollows of different stacking aren't told apart.", "search": "The learned potential PET-MAD began 18 scans and 40 guesses with the bonds half made, and refined the lowest, which it also tried at 24 other places. Another learned potential climbed from 32 copies of the lowest tops. DFT tried 1 of the lowest paths, and a lower one may exist. Moves between sites and conformers are taken to be faster than the step. One calculator jumped between all these structures, which is the likely cause of any warning on its trajectory's energy.", "known_errors": ["Against 15 barriers of small molecules on Ru, Rh, Ir and NiAl, derived from measurements (three are those of functionals that match molecular beams, one of them RPBE), the mean absolute error was 0.41 eV (46% of the mean size) in rev-vdW-DF2, 0.50 (55%) in r²SCAN+rVV10, 0.35 (39%) in optB88-vdW and 0.16 (18%) in RPBE. On average rev-vdW-DF2 put the 7 from the gas 0.56 eV (77%) too low, the 5 splittings on the surface 0.29 eV (31%) too low and the 3 recombinations 0.28 eV (22%) too high. In rev-vdW-DF2, 29 differences between them of over 0.2 eV (0.87 on average) were 58% off, and 86% had the right sign. So rev-vdW-DF2 missed our pass mark (0.2 eV and 25%, with differences under 50% off and 85% right in sign). RPBE met it. Trends between faces are barely tested. No measured case had a halogen, a precursor or a large ligand, or was on Mo or a silicide.", "A random 162 steps were searched again on PET-MAD alone, about three times as hard and from another seed. In rev-vdW-DF2 its top was over 0.1 eV lower (about 14% of a typical barrier) in 24, and that much higher in 11. Only 10 of the lower ones were converged saddles that lead to the products, and those were at most 0.5 eV lower.", "As a test of the program alone, VASP made r²SCAN+rVV10 single points on the same structures for 1099 steps of smaller fragments without spin. Its barriers differed from our DFT code's by a mean 0.004 eV (0.6% of their mean size), and by at most 0.03."], "outcome": "The top is a saddle that was converged on DFT's forces, with a negative curvature along its mode. DFT relaxations from its two sides gave the structures before and after it. Those could stop at 0.05 eV/Å, so either may be a shelf and no true minimum.", "top_above_the_reactants_eV": {"rev-vdW-DF2": 1.17, "r²SCAN+rVV10": 1.29, "optB88-vdW": 1.18, "RPBE": 1.25, "range": "0.12 eV, 10% of their mean size (0.12 eV without RPBE)"}, "reaction_energy_eV": {"rev-vdW-DF2": 0.39, "r²SCAN+rVV10": 0.43, "optB88-vdW": 0.35, "RPBE": 0.49, "range": "0.14 eV, 34% of their mean size (0.08 eV without RPBE)", "signs": "agree"}, "rates": {"about": "By transition-state theory, at kT/h over the highest in free energy of the top and the two sides, with no tunnelling, diffusion or count of equivalent paths. Where two fragments meet, a constant is per site, and is to be multiplied by both coverages. The adsorbate's atoms vibrate harmonically on a rigid slab, with imaginary modes and those under 50 cm⁻¹ raised to that, which understates the entropy of what is loosely bound.", "°C": [200, 300, 400], "forward": {"rev-vdW-DF2_zero_point_change_to_the_top_eV": -0.09, "rev-vdW-DF2_prefactor_over_the_top_at_300_°C_per_s": "9.8e+12", "log10_rate_constant_per_s": {"rev-vdW-DF2": [1.4, 3.5, 5.0], "r²SCAN+rVV10": [0.1, 2.4, 4.1], "optB88-vdW": [1.3, 3.4, 4.9], "RPBE": [0.6, 2.8, 4.4], "range": [1.3, 1.1, 0.9], "range_without_RPBE": [1.3, 1.1, 0.9]}}, "backward": {"rev-vdW-DF2_zero_point_change_to_the_top_eV": -0.02, "rev-vdW-DF2_prefactor_over_the_top_at_300_°C_per_s": "6.7e+12", "log10_rate_constant_per_s": {"rev-vdW-DF2": [4.8, 6.2, 7.2], "r²SCAN+rVV10": [3.9, 5.5, 6.6], "optB88-vdW": [4.2, 5.8, 6.8], "RPBE": [5.1, 6.4, 7.4], "range": [1.2, 0.9, 0.8], "range_without_RPBE": [0.9, 0.7, 0.6]}}}, "in_rev-vdW-DF2": {"apart": {"CHC*": "C to 1 Nb and 2 Si; C to 1 Nb and 1 Si", "CH*": "C to 1 Nb and 2 Si", "C*": "C to 3 Nb and 3 Si"}, "along_the_path": {"before": {"eV_against_the_top_on_the_structures_mesh": -0.7, "parting_C1–C2_Å": 1.43, "bonded": "C to 2 Nb and 1 Si; C to 1 Nb and 1 Si"}, "top": {"eV_against_the_top_on_the_structures_mesh": 0.0, "parting_C1–C2_Å": 2.0, "bonded": "C to 2 Nb and 1 Si; C to 1 Nb and 2 Si"}, "after": {"eV_against_the_top_on_the_structures_mesh": -0.41, "parting_C1–C2_Å": 2.78, "bonded": "C to 2 Nb and 1 Si; C to 1 Nb and 2 Si"}}, "at_the_top": {"bonds_to_the_slab_Å": {"C1–Si(s)": [1.86], "C1–Nb(s)": [2.12, 2.12], "C2–Si(s)": [1.91, 1.99], "C2–Nb(s)": [2.28]}, "own_bonds_Å": {"C2–H3": 1.1}, "bader_charge_e": -2.72, "bader_charges_e": {"C1": -1.41, "C2": -1.42, "H3": 0.11}, "work_function_eV": {"clean": 4.98, "with_it": 4.82}, "d_band_centre_of_the_bonded_atoms_when_clean_eV": 0.6, "largest_move_of_a_slab_atom_Å": 0.42, "wavenumbers_cm-1": "347i 426 469 500 555 572 749 827 3036", "structure_Å": "C1 0.00 0.00 -0.01; C2 -0.96 1.72 0.34; H3 -0.71 1.63 1.41; Nb(s) -1.25 0.59 -1.62; Nb(s) 1.75 -0.48 -1.11; Si(s) -0.66 -1.73 -0.19; Si(s) -0.25 3.22 -0.62; Si(s) -2.93 1.82 0.10"}}, "run_times": ["a search for a fragment's poses with the learned potential PET-MAD (90 atoms): 358 s on 16 vCPUs (Intel Xeon).", "a search for a step's saddles with the learned potential PET-MAD (90 atoms): 587 s on 16 vCPUs (Intel Xeon).", "rev-vdW-DF2 search for a saddle and its ends in our DFT code, with the learned potential PET-MAD choosing the steps (90 atoms): 343 s on 16 vCPUs (AMD EPYC).", "rev-vdW-DF2 relaxation of a slab in our DFT code (87 atoms): 33 s on 16 vCPUs (AMD EPYC).", "rev-vdW-DF2 single point on a slab in our DFT code, with a search for lower electronic states, 3 runs (87 to 90 atoms): 16 to 264 s each on 16 vCPUs (AMD EPYC).", "r²SCAN+rVV10 single point on a slab in our DFT code, with a search for lower electronic states, 2 runs (87 to 90 atoms): 126 to 235 s each on 16 vCPUs (AMD EPYC, Intel Xeon).", "optB88-vdW single point on a slab in our DFT code, with a search for lower electronic states, 2 runs (87 to 90 atoms): 36 to 122 s each on 16 vCPUs (AMD EPYC, Intel Xeon).", "RPBE single point on a slab in our DFT code, with a search for lower electronic states, 2 runs (87 to 90 atoms): 31 to 56 s each on 16 vCPUs (AMD EPYC, Intel Xeon).", "searches for saddles and their ends with a learned potential, and not DFT (90 atoms): 5 s on one shared H100.", "rev-vdW-DF2 force constants of an adsorbate by finite differences in our DFT code (90 atoms): 483 s on 16 vCPUs (Intel Xeon)."]}